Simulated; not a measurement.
{"formula": "V3PdCu", "space_group": "I4mm", "property": "magnetic moments under pressure", "method": {"name": "r²SCAN, from cells of slightly less and more volume with the shape and atoms relaxed, at 0 K", "program": "dft", "known_error": "In our tests of r²SCAN on three strongly magnetic metals, the net moment's fall with pressure was within 12% of the measured one in two of them, but three times too small in YFe₂, and in 29 crystals whose d ln m/d ln V was 1 or more, another meta-GGA found no magnetic order in half, and typically differed by a factor of two in the rest."}, "notes": ["r²SCAN can give V, Cr or Mn moments that are too large, or that the real metal lacks, and may then make it far too soft. In one test, on ten metals in which a third or more of the atoms were of those elements and had at least 1 μB, three bulk moduli were 24 to 43% below the measured ones, and the rest within 18%.", "The remaining notes are on the crystal's structure and ground state.", "r²SCAN can give a metal moments that are too large, or that the real one lacks, and can choose the wrong order."], "values": {"log_moment_slope_with_log_volume": 4.18, "hydrostatic_bulk_modulus_GPa": 159}, "structure": {"cell": {"a": 3.043, "c": 14.495}, "sites": [["V", "2a", 0, 0, 0], ["V", "2a", 0, 0, 0.1965], ["V", "2a", 0, 0, 0.5967], ["Pd", "2a", 0, 0, 0.8022], ["Cu", "2a", 0, 0, 0.4042]], "relaxed_in": "r²SCAN", "starting_structure": "a calculated one from the Open Quantum Materials Database"}, "ground_state": {"method": "r²SCAN", "program": "dft", "energy_above_hull_meV_per_atom": 0, "magnetic_order": "antiferromagnetic"}, "notes_on_the_results": {"notes": ["With 2% less and more volume (steps of 0.02 in ln V), and the shape and atoms relaxed, in the same magnetic order, the pressure changes by +3.32 and −3.03 GPa, which is a bulk modulus of 159 GPa. Each 1% of volume changes a by 0.36% and c by 0.27%.", "The integral of the spin density's size, which is 0.68 μB per atom, changes by −8.74% when squeezed and by +7.97% when stretched, so d ln m/d ln V is 4.18."]}, "run_times": {"this_property": ["r²SCAN relaxation in a fixed cell, 8 runs (10 atoms, 672 k-points, spin-polarised): from 26 s (1 step) to 52 s (4 steps) on 16 vCPUs (AMD EPYC), summing to 5.5 min."]}}